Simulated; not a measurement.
{"formula": "Ta2AlC", "space_group": "P6_3/mmc", "property": "the optical frequencies, with the atoms that move in each", "method": {"name": "lattice dynamics at Γ, starting from the crystal as relaxed in RPBE", "program": "our DFT code", "run_in": "RPBE", "as_run": ["Our DFT code calculated the vibrations at Γ by perturbation theory in RPBE, for the relaxed crystal."], "in_general": "The harmonic frequencies at the zone centre of the primitive cell are calculated in the ground state's own method and magnetic order, for a metal or an insulator. They leave out the longitudinal shift, anharmonicity and the rest of the zone, so they can't show that a crystal is stable. Against 15 or more crystals' measurements, r²SCAN's and HSE06's highest frequency was typically 2 or 3% off, more if soft. Our DFT code gives the force constants, or VASP the forces on displaced atoms, from which our own scripts take them. The scripts impose the crystal's symmetry and the acoustic sum rule, and find the modes."}, "notes": ["Our DFT code calculated the vibrations at Γ by perturbation theory in RPBE, for the relaxed crystal."], "structure": {"cell": {"a": 3.107, "c": 14.039}, "sites": [["Ta", "4f", "1/3", "2/3", 0.5898], ["Al", "2c", "1/3", "2/3", 0.25], ["C", "2a", 0, 0, 0]], "relaxed_in": "RPBE", "starting_structure": "a calculated one from the Materials Project"}, "values": {"lowest_optical_vibration_at_Γ_in_cm⁻¹": 62, "highest_vibration_at_Γ_without_the_longitudinal_shift_in_cm⁻¹": 650}, "notes_on_the_results": {"notes": ["Optical vibrations at Γ in cm⁻¹, each with the element that has the largest share of its kinetic energy: 62 (×2, 97% Ta), 92 (97% Ta), 112 (×2, 89% Ta), 127 (×2, 100% Ta), 163 (94% Ta), 181 (×2, 93% Al), 182 (×2, 89% Al), 189 (100% Ta), 325 (94% Al), 339 (93% Al), 623 (97% C), 624 (97% C), 650 (×2, 97% C), 650 (×2, 97% C).", "Each element's frequency in cm⁻¹, if one of its atoms moved in every primitive cell, all in step, with the other atoms held, as a root mean square over sites and directions: Ta 138, Al 235 and C 632. That leaves out the forces between an atom and its own copies, the nearest 3.1 Å away, so an atom that moved alone could be far faster. The root mean square of all the frequencies at Γ, with the three acoustic ones as zero, is 351 cm⁻¹."]}, "run_times": {"this_calculation": ["Our DFT code, RPBE DFPT Γ-point phonons with their ground state (8 atoms, 1,024 k-points): 28 s on 16 vCPUs (AMD EPYC)."]}}